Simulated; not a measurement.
{"material": "Al₃Sc(111) on SrF₂(110) (fluorite structure)", "family": "metal films on oxides and halides", "design": {"metal": "Al3Sc(111)", "substrate": "SrF2(110)"}, "interface": "Al₃Sc(111) on SrF₂(110) (fluorite structure)", "metal_structure": "L1₂", "model": "A clean film on a clean face, at 0 K. It is strained to a common cell with at least six of its atoms to a layer, and never to a smaller one or a multiple of that, even where the two lattices match, so it usually meets the face at many different sites. The work of adhesion is the work to part them, or twice the metal's surface energy if that is less. The contact angle follows from it by the Young–Dupré equation.", "method": "r²SCAN+rVV10 with PAW at 450 eV, in the DFT code. The learned potential PET-MAD searched for the face's reconstruction and the film's placing, and DFT relaxed the lowest that it found, with the ceramic's lower half held and the film's outer layers rigid. There is no dipole correction. Each material's crystal and surface energy, and an insulator's band edges, were calculated once beforehand, and aren't among this design's timed runs.", "check_against_measurements": {"summary": "The work of adhesion was compared with published wetting, mostly read at second hand (Harding 1970, Ogino 1973, Li 1992, Gladkikh 2015, and others). Nearly all is of liquid drops, whose works were divided by 0.78, the median ratio of the liquids' measured tensions to the calculated surface energies. On 46 pairs, changes were 0.73 J/m² off, against 0.84 for predicting none, but changes of substrate alone were no better than predicting none, and Fe, Co and Ni on silica came out about 1 J/m² too low. So the least change is supported only for a change of metal. A single contact angle, fitted to all pairs, does better, at 0.60. Pairs that reacted in the laboratory were left out, though some are allowed here, such as Ti on MgO. The angle was not scored, and the height and the barrier are unchecked. Three pairs that were found later, on Y₂O₃ and BaTiO₃, were missed by 0.4 to 0.6 J/m², and leave those figures nearly as they are. Only 16 of the listed crystals were compared, so the rest are unchecked, as are films of Sb, Bi and compounds.", "properties": {"work of adhesion": {"bar": "missed, with an error in a change of 0.73 J/m² where at most 0.45 was allowed, and 73% of signs right where 80% were needed", "least_change_taken_as_resolved": "0.8 J/m²"}}, "failed": {"a work of adhesion's change between two substrates": "an error in a change of 0.68 J/m², against a bar of 0.45 and 0.60 for predicting no change"}}, "warnings": ["The film is perfectly ordered, and none of its elements is let gather at a face. Its contact angle is only formal."], "work_of_adhesion_J_per_m2": 0.54, "work_to_part_J_per_m2": 0.54, "work_to_part_before_sides_relax_J_per_m2": 1.0, "work_to_part_by_PET_MAD_J_per_m2": 0.41, "given_back_as_sides_relax_J_per_m2": {"film": 0.14, "ceramic": 0.31}, "contact_angle_degrees": 130, "metal_surface_energy_J_per_m2": 1.5, "ceramic_surface_energy_mean_of_both_faces_J_per_m2": 0.75, "first_layer_above_highest_ceramic_atom_angstrom": 2.23, "first_layer_to_nearest_ceramic_atom": {"Al–F": {"least_angstrom": 3.48, "mean_angstrom": 3.64, "film_atoms": 12, "film_atoms_near_the_least": 11, "near_means_within_angstrom": 0.35}, "Al–Sr": {"least_angstrom": 3.32, "mean_angstrom": 3.91, "film_atoms": 12, "film_atoms_near_the_least": 5, "near_means_within_angstrom": 0.35}, "Sc–F": {"least_angstrom": 2.01, "mean_angstrom": 2.52, "film_atoms": 4, "film_atoms_near_the_least": 3, "near_means_within_angstrom": 0.35}, "Sc–Sr": {"least_angstrom": 3.64, "mean_angstrom": 3.74, "film_atoms": 4, "film_atoms_near_the_least": 4, "near_means_within_angstrom": 0.35}}, "in_the_top_angstrom_of_a_cell_of_the_bare_face": "2 F and 1 Sr", "area_angstrom2": 117.4, "film_principal_strains": [0.0196, -0.001], "angle_as_laid_between_film_shortest_in_plane_bond_and_face_shortest_repeat_degrees": 29.5, "k_mesh": [5, 2, 1], "electron_barrier_with_HSE06_edges_eV": 3.09, "ceramic_HSE06_gap_on_its_mesh_eV": 9.11, "barrier_range_over_the_middle_atoms_eV": 1.14, "barrier_definition": "The bulk's HSE06 conduction edge, lined up on the electrostatic potential at the slab's middle atoms, less the slab's r²SCAN+rVV10 Fermi level. The range is the span of those atoms' line-ups. That span is between single sites of a thin, relaxed slab, and isn't the mean's error. In 173 test designs the innermost atoms alone moved the mean by at most about 0.25 eV.", "bulk_HSE06_and_r2SCAN_edges_seconds_on_16_CPUs": 8, "crystals": ["Al₃Sc is indexed in Pm-3m, with a = 4.079 Å, as DFT relaxed it. It started from the Materials Project's entry mp-2121, which PET-MAD relaxed first."], "structure_relaxed_by_PET_MAD": {"cell_angstrom": [[0.0, 5.763, 0.0], [-20.376, 0.0, 0.0], [0.0, 0.0, 29.578]], "elements": ["F", "F", "F", "F", "F", "Sr", "Sr", "Sr", "Sr", "Sr", "F", "F", "F", "F", "F", "F", "F", "F", "F", "F", "Sr", "Sr", "Sr", "Sr", "Sr", "F", "F", "F", "F", "F", "F", "F", "F", "F", "F", "Sr", "Sr", "Sr", "Sr", "Sr", "F", "F", "F", "F", "F", "F", "F", "F", "F", "F", "Sr", "Sr", "Sr", "Sr", "Sr", "F", "F", "F", "F", "F", "F", "F", "F", "F", "F", "Sr", "Sr", "Sr", "Sr", "Sr", "F", "F", "F", "F", "F", "Al", "Al", "Al", "Al", "Al", "Al", "Al", "Al", "Al", "Al", "Al", "Al", "Sc", "Sc", "Sc", "Sc", "Al", "Al", "Al", "Al", "Al", "Al", "Al", "Al", "Al", "Al", "Al", "Al", "Sc", "Sc", "Sc", "Sc", "Al", "Al", "Al", "Al", "Al", "Al", "Al", "Al", "Al", "Al", "Al", "Al", "Sc", "Sc", "Sc", "Sc", "Al", "Al", "Al", "Al", "Al", "Al", "Al", "Al", "Al", "Al", "Al", "Al", "Sc", "Sc", "Sc", "Sc"], "positions_angstrom": [[-14.263, 4.409, 5.5], [-10.188, 4.409, 5.5], [-6.113, 4.409, 5.5], [-2.037, 4.409, 5.5], [-18.338, 4.409, 5.5], [-16.302, 0.003, 5.627], [-12.226, 0.003, 5.627], [-8.151, 0.003, 5.627], [-4.076, 0.003, 5.627], [-0.001, 0.003, 5.627], [-14.263, 1.361, 5.502], [-10.187, 1.361, 5.502], [-6.112, 1.361, 5.502], [-2.037, 1.361, 5.502], [-18.338, 1.361, 5.502], [-16.302, 1.444, 7.546], [-12.226, 1.444, 7.546], [-8.151, 1.444, 7.546], [-4.076, 1.444, 7.546], [-0.001, 1.444, 7.546], [-14.266, 2.885, 7.472], [-10.191, 2.885, 7.472], [-6.116, 2.885, 7.472], [-2.04, 2.885, 7.472], [-18.342, 2.885, 7.472], [-16.302, 4.322, 7.543], [-12.226, 4.322, 7.543], [-8.151, 4.322, 7.543], [-4.076, 4.322, 7.543], [-0.001, 4.322, 7.543], [-14.264, 4.322, 9.581], [-10.188, 4.322, 9.581], [-6.113, 4.322, 9.581], [-2.038, 4.322, 9.581], [-18.339, 4.322, 9.581], [-16.301, 0.0, 9.581], [-12.226, 0.0, 9.581], [-8.151, 0.0, 9.581], [-4.075, 0.0, 9.581], [0.0, 0.0, 9.581], [-14.264, 1.441, 9.581], [-10.188, 1.441, 9.581], [-6.113, 1.441, 9.581], [-2.038, 1.441, 9.581], [-18.339, 1.441, 9.581], [-16.311, 1.413, 11.582], [-12.088, 1.385, 11.712], [-8.295, 1.426, 11.776], [-3.919, 1.41, 11.766], [-20.539, 1.367, 11.732], [-14.301, 2.831, 11.635], [-10.224, 2.958, 11.573], [-6.103, 2.772, 11.606], [-2.011, 2.95, 11.567], [-18.316, 2.834, 11.64], [-16.312, 4.294, 11.576], [-12.277, 4.257, 11.565], [-7.983, 4.319, 11.736], [-4.23, 4.327, 11.758], [-20.336, 4.262, 11.576], [-14.396, 4.244, 13.656], [-10.196, 4.57, 13.434], [-6.144, 4.39, 14.541], [-2.023, 4.451, 13.494], [-18.228, 4.242, 13.679], [-16.313, 5.746, 13.525], [-12.437, 5.591, 13.576], [-8.133, 5.728, 13.732], [-4.022, 5.741, 13.766], [0.171, 5.582, 13.604], [-14.3, 1.301, 13.545], [-11.017, 1.422, 14.732], [-6.084, 1.237, 13.495], [-1.534, 1.255, 14.689], [-18.341, 1.295, 13.546], [-16.399, 7.072, 16.944], [-31.691, 4.245, 16.993], [-26.627, 7.109, 17.001], [-21.494, 4.203, 17.004], [-13.908, 8.511, 16.957], [-29.143, 5.641, 17.066], [-24.128, 8.514, 17.001], [-18.987, 5.65, 16.976], [-13.893, 5.65, 16.97], [-29.127, 8.575, 16.989], [-24.115, 5.636, 17.091], [-19.006, 8.546, 16.948], [-16.444, 4.194, 17.017], [-31.66, 7.124, 16.71], [-26.603, 4.233, 16.635], [-21.594, 7.084, 16.694], [-18.176, 4.202, 19.317], [-13.02, 7.09, 19.279], [-28.297, 4.212, 19.289], [-23.226, 7.093, 19.299], [-15.565, 5.664, 19.321], [-30.856, 8.547, 19.28], [-25.785, 5.651, 19.291], [-20.68, 8.521, 19.281], [-15.563, 8.513, 19.326], [-30.866, 5.656, 19.294], [-25.773, 8.534, 19.282], [-20.683, 5.655, 19.285], [-18.12, 7.086, 19.398], [-13.036, 4.205, 19.418], [-28.321, 7.102, 19.445], [-23.224, 4.205, 19.428], [-14.728, 4.206, 21.723], [-30.011, 7.087, 21.723], [-24.917, 4.206, 21.723], [-19.823, 7.087, 21.723], [-17.276, 8.528, 21.723], [-32.558, 5.646, 21.723], [-27.464, 8.528, 21.723], [-22.37, 5.646, 21.723], [-17.276, 5.646, 21.723], [-32.558, 8.528, 21.723], [-27.464, 5.646, 21.723], [-22.37, 8.528, 21.723], [-14.728, 7.087, 21.723], [-30.011, 4.206, 21.723], [-24.917, 7.087, 21.723], [-19.823, 4.206, 21.723], [-16.426, 7.087, 24.078], [-31.709, 4.206, 24.078], [-26.615, 7.087, 24.078], [-21.521, 4.206, 24.078], [-13.88, 8.528, 24.078], [-29.162, 5.646, 24.078], [-24.068, 8.528, 24.078], [-18.974, 5.646, 24.078], [-13.88, 5.646, 24.078], [-29.162, 8.528, 24.078], [-24.068, 5.646, 24.078], [-18.974, 8.528, 24.078], [-16.426, 4.206, 24.078], [-31.709, 7.087, 24.078], [-26.615, 4.206, 24.078], [-21.521, 7.087, 24.078]]}, "structure_relaxed_by_DFT": {"cell_angstrom": [[0.0, 5.763, 0.0], [-20.376, 0.0, 0.0], [0.0, 0.0, 29.578]], "elements": ["F", "F", "F", "F", "F", "Sr", "Sr", "Sr", "Sr", "Sr", "F", "F", "F", "F", "F", "F", "F", "F", "F", "F", "Sr", "Sr", "Sr", "Sr", "Sr", "F", "F", "F", "F", "F", "F", "F", "F", "F", "F", "Sr", "Sr", "Sr", "Sr", "Sr", "F", "F", "F", "F", "F", "F", "F", "F", "F", "F", "Sr", "Sr", "Sr", "Sr", "Sr", "F", "F", "F", "F", "F", "F", "F", "F", "F", "F", "Sr", "Sr", "Sr", "Sr", "Sr", "F", "F", "F", "F", "F", "Al", "Al", "Al", "Al", "Al", "Al", "Al", "Al", "Al", "Al", "Al", "Al", "Sc", "Sc", "Sc", "Sc", "Al", "Al", "Al", "Al", "Al", "Al", "Al", "Al", "Al", "Al", "Al", "Al", "Sc", "Sc", "Sc", "Sc", "Al", "Al", "Al", "Al", "Al", "Al", "Al", "Al", "Al", "Al", "Al", "Al", "Sc", "Sc", "Sc", "Sc", "Al", "Al", "Al", "Al", "Al", "Al", "Al", "Al", "Al", "Al", "Al", "Al", "Sc", "Sc", "Sc", "Sc"], "positions_angstrom": [[-14.263, 4.409, 5.5], [-10.188, 4.409, 5.5], [-6.113, 4.409, 5.5], [-2.037, 4.409, 5.5], [-18.338, 4.409, 5.5], [-16.302, 0.003, 5.627], [-12.226, 0.003, 5.627], [-8.151, 0.003, 5.627], [-4.076, 0.003, 5.627], [-0.001, 0.003, 5.627], [-14.263, 1.361, 5.502], [-10.187, 1.361, 5.502], [-6.112, 1.361, 5.502], [-2.037, 1.361, 5.502], [-18.338, 1.361, 5.502], [-16.302, 1.444, 7.546], [-12.226, 1.444, 7.546], [-8.151, 1.444, 7.546], [-4.076, 1.444, 7.546], [-0.001, 1.444, 7.546], [-14.266, 2.885, 7.472], [-10.191, 2.885, 7.472], [-6.116, 2.885, 7.472], [-2.04, 2.885, 7.472], [-18.342, 2.885, 7.472], [-16.302, 4.322, 7.543], [-12.226, 4.322, 7.543], [-8.151, 4.322, 7.543], [-4.076, 4.322, 7.543], [-0.001, 4.322, 7.543], [-14.264, 4.322, 9.581], [-10.188, 4.322, 9.581], [-6.113, 4.322, 9.581], [-2.038, 4.322, 9.581], [-18.339, 4.322, 9.581], [-16.301, 0.0, 9.581], [-12.226, 0.0, 9.581], [-8.151, 0.0, 9.581], [-4.075, 0.0, 9.581], [0.0, 0.0, 9.581], [-14.264, 1.441, 9.581], [-10.188, 1.441, 9.581], [-6.113, 1.441, 9.581], [-2.038, 1.441, 9.581], [-18.339, 1.441, 9.581], [-16.312, 1.41, 11.557], [-12.094, 1.38, 11.675], [-8.302, 1.435, 11.732], [-3.911, 1.423, 11.73], [-20.519, 1.378, 11.692], [-14.302, 2.828, 11.632], [-10.233, 2.95, 11.592], [-6.104, 2.788, 11.622], [-2.0, 2.946, 11.588], [-18.313, 2.831, 11.638], [-16.308, 4.29, 11.545], [-12.281, 4.251, 11.535], [-7.987, 4.32, 11.704], [-4.225, 4.328, 11.718], [-20.333, 4.266, 11.548], [-14.379, 4.252, 13.587], [-10.194, 4.622, 13.338], [-6.158, 4.376, 14.489], [-2.028, 4.512, 13.404], [-18.244, 4.262, 13.592], [-16.309, 5.735, 13.531], [-12.429, 5.592, 13.574], [-8.145, 5.738, 13.717], [-4.026, 5.746, 13.749], [0.173, 5.598, 13.6], [-14.294, 1.279, 13.47], [-10.97, 1.435, 14.669], [-6.09, 1.16, 13.363], [-1.553, 1.281, 14.64], [-18.333, 1.284, 13.49], [-16.391, 7.084, 16.925], [-31.661, 4.27, 16.963], [-26.616, 7.118, 16.936], [-21.476, 4.222, 16.978], [-13.936, 8.529, 16.902], [-29.138, 5.65, 17.036], [-24.124, 8.544, 16.948], [-18.975, 5.644, 16.934], [-13.905, 5.668, 16.916], [-29.125, 8.591, 16.95], [-24.126, 5.677, 17.061], [-18.988, 8.561, 16.886], [-16.436, 4.204, 17.076], [-31.646, 7.153, 16.654], [-26.604, 4.233, 16.584], [-21.598, 7.113, 16.649], [-18.199, 4.217, 19.311], [-13.031, 7.099, 19.256], [-28.312, 4.228, 19.264], [-23.246, 7.108, 19.273], [-15.548, 5.694, 19.326], [-30.846, 8.574, 19.253], [-25.776, 5.676, 19.27], [-20.662, 8.544, 19.259], [-15.55, 8.509, 19.332], [-30.86, 5.661, 19.271], [-25.761, 8.53, 19.25], [-20.664, 5.66, 19.265], [-18.109, 7.103, 19.371], [-13.038, 4.212, 19.38], [-28.321, 7.117, 19.419], [-23.213, 4.218, 19.396], [-14.727, 4.22, 21.694], [-30.01, 7.102, 21.694], [-24.916, 4.22, 21.694], [-19.821, 7.102, 21.694], [-17.274, 8.542, 21.694], [-32.557, 5.661, 21.694], [-27.462, 8.542, 21.694], [-22.368, 5.661, 21.694], [-17.274, 5.661, 21.694], [-32.557, 8.542, 21.694], [-27.462, 5.661, 21.694], [-22.368, 8.542, 21.694], [-14.727, 7.101, 21.694], [-30.01, 4.22, 21.694], [-24.916, 7.101, 21.694], [-19.821, 4.22, 21.694], [-16.425, 7.101, 24.049], [-31.708, 4.22, 24.049], [-26.614, 7.101, 24.049], [-21.519, 4.22, 24.049], [-13.878, 8.542, 24.049], [-29.161, 5.661, 24.049], [-24.066, 8.542, 24.049], [-18.972, 5.661, 24.049], [-13.878, 5.661, 24.049], [-29.161, 8.542, 24.049], [-24.066, 5.661, 24.049], [-18.972, 8.542, 24.049], [-16.425, 4.22, 24.049], [-31.708, 7.102, 24.049], [-26.614, 4.22, 24.049], [-21.519, 7.102, 24.049]]}, "notes_on_the_results": {"warnings": ["The ceramic's top, from which the height is taken, is at its highest F, and 1.01 Å above the bare face's. Of the atoms in its outer 1 Å, 3 of 10 F have risen by 0.83 to 1.02 Å, 2 of 5 Sr have risen by 0.18 to 0.21 Å and 5 of 10 F have sunk by 0.16 to 0.32 Å. The rest have kept their heights within 0.1 Å."]}, "run_times": ["search of a film's placings with PET-MAD (139 atoms): 82 s on 16 vCPUs (Intel Xeon).", "r²SCAN+rVV10 relaxation of a slab, 5 runs (64 to 139 atoms): 52 to 911 s each on 16 vCPUs (AMD EPYC, Intel Xeon).", "r²SCAN+rVV10 levels of a slab (139 atoms): 184 s on 16 vCPUs (AMD EPYC)."]}